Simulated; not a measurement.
{"formula": "Ca2CuRh3O8", "space_group": "Cm", "property": "relaxed structure and formation energy", "method": {"name": "r²SCAN+U (U = 3 eV on Cu)", "program": "dft", "known_error": "On oxides, oxysalts and halides of mono- and divalent Cu in our tests, each left out of the fit of its elements' energies, it missed measured formation enthalpies by 0.02 eV per atom on average. Its competing phases and elements may have used one too. Put on one zero, their energies agreed within 0.13 meV per atom in nine of ten, but about one magnetic run in fifty ended in another state."}, "notes": ["A learned potential took the relaxation's first steps, and DFT finished it. No distortion of lower symmetry was looked for, except any that an order of spins or orbitals brings, so the crystal may be unstable against one.", "The hull is built from a list of measured and predicted phases of these elements, in the same method. Most of those were relaxed by a learned potential and then loosely by DFT, which in a few left the potential's cell as it was.", "The energies of the metals with a U, and of O₂, F₂ and Cl₂, each have a shift that is fitted to measured formation enthalpies.", "A label such as Ca1 counts that element's sites, in the structure's order.", "The formation energy is relative to fcc Ca, Cu's fitted energy, fcc Rh and O₂'s fitted energy.", "Our list of phases has no other structure of this formula, so none was compared.", "Its gap is called direct or indirect in the zone of the magnetic cell, which is twice as large as the crystal's primitive cell and folds its bands.", "The calculation leaves out spin–orbit coupling, which is strong on Rh, and can change or remove the moments, and with them the order and any gap.", "r²SCAN+U can choose the wrong magnetic order, or give one to a crystal that really has none.", "Where Cu is beyond divalent, the gap and the moments can be false: r²SCAN with a U gave both to LaCuO₃, whose films are paramagnetic metals (Wang et al., arXiv:2504.07369, 2025).", "With a U, an order of the d orbitals can distort a crystal far more than it really does."], "caution": "Some of these results are doubtful; see the notes after them.", "values": {"formation_energy_eV_per_atom": -1.637, "energy_above_hull_meV_per_atom": 69, "band_gap_eV": 0.19, "gap_is_direct": false, "least_direct_gap_eV": 0.26, "density_g_per_cm3": 5.44, "volume_Å3_per_atom": 12.65, "magnetic_order": "antiferromagnetic", "kind_of_order_is_decided_in_this_method": true, "net_moment_μB_per_formula_unit": 0.0, "dimensions_of_bonding": 3, "is_polar": true, "nearest_neighbours_Å": {"Cu–O": 1.89, "Rh–O": 1.99, "Ca–O": 2.21}, "neighbours": {"Ca1": "6 O at 2.28 to 2.33 Å [CaO₆ octahedron, angles 72 to 107°]", "Ca2": "4 O (3 at 2.21 and 1 at 2.25 Å) [CaO₄ tetrahedron, angles 95 to 129°]", "Cu": "4 O (2 at 1.89, 1 at 1.96 and 1 at 2.63 Å) [CuO₃ trigonal plane; 2 more O at 3.08 Å]", "Rh1": "6 O at 1.99 to 2.06 Å [RhO₆ octahedron, angles 82 to 99°]", "Rh2": "6 O at 2.00 to 2.08 Å [RhO₆ octahedron, angles 79 to 101°]", "O1": "3 Rh (1 at 2.06 and 2 at 2.07 Å) and 1 Ca at 2.25 Å", "O2": "2 Rh at 2.03 Å, 2 Ca at 2.21 and 2.31 Å and 1 Cu at 2.63 Å", "O3 and O6": "1 Cu at 1.89 to 1.96 Å, 2 Rh at 2.02 to 2.08 Å and 1 Ca at 2.28 to 2.33 Å", "O4": "3 Rh (1 at 2.04 and 2 at 2.05 Å)", "O5": "2 Rh at 1.99 and 2.00 Å (100° apart) and 2 Ca at 2.21 and 2.30 Å"}, "shortest_distances_of_other_pairs_Å": {"Rh–Rh": 3.05, "Cu–Rh": 3.09, "Ca–Rh": 3.18, "Ca–Cu": 3.26, "Ca–Ca": 3.48}, "lowest_mixture_of_other_formulas": [{"formula": "CaRh2O4", "space_group": "Pnma", "share_of_atoms": 0.5, "formation_energy_eV_per_atom": -1.747, "structure_is_from": "the Materials Project"}, {"formula": "CaRhO3", "space_group": "Cmcm", "share_of_atoms": 0.357, "formation_energy_eV_per_atom": -2.007, "structure_is_from": "the Materials Project"}, {"formula": "CuO", "space_group": "C2/c", "share_of_atoms": 0.143, "formation_energy_eV_per_atom": -0.813, "structure_is_from": "the Materials Project"}], "energy_above_that_mixture_meV_per_atom": 69}, "structure": {"cell": {"a": 10.454, "b": 6.303, "c": 6.612, "beta": 125.64}, "sites": [["Ca", "2a", 0, 0, 0], ["Ca", "2a", 0.3681, 0, 0.1065], ["Cu", "2a", 0.56, 0, 0.7109], ["Rh", "2a", 0.0023, 0, 0.4949], ["Rh", "4b", 0.2531, 0.2516, 0.4992], ["O", "2a", 0.2435, 0, 0.6906], ["O", "2a", 0.2655, 0, 0.3184], ["O", "2a", 0.7373, 0, 0.6845], ["O", "2a", 0.7635, 0, 0.3102], ["O", "4b", 0.0193, 0.22, 0.295], ["O", "4b", 0.4964, 0.2813, 0.7118]], "relaxed_in": "r²SCAN+U (U = 3 eV on Cu)", "before_relaxation": {"source": "a calculated one from the Alexandria database", "space_group": "R3m", "cell": {"a": 6.273, "c": 16.226}, "sites": [["Ca", "3a", 0, 0, 0], ["Ca", "3a", 0, 0, 0.3738], ["Cu", "3a", 0, 0, 0.578], ["Rh", "9b", 0.1664, 0.8336, 0.8341], ["O", "3a", 0, 0, 0.2323], ["O", "3a", 0, 0, 0.7723], ["O", "9b", 0.1507, 0.8493, 0.1012], ["O", "9b", 0.1777, 0.8223, 0.5678]]}}, "notes_on_the_results": {"notes": ["The crystal's relaxation began in space group R3m with 14 atoms in the primitive cell, and didn't keep that symmetry.", "Occupations of the d shells' natural orbitals, out of 1 for each spin, with U = 3 eV on Cu: Cu, majority 1.00 × 2, 0.99 × 2, 0.98 and minority 1.00 × 2, 0.98 × 2, 0.53.", "The electrons with a U may settle in several states, and this is the lowest that a search found in this cell. The orbitals with a U have less symmetry than the starting structure, and the atoms were free to follow.", "The crystal has moments on Rh, which has no U, and in our tests on such compounds so narrow a gap in r²SCAN+U was typically a seventh of HSE06's."]}, "run_times": {"relaxation_and_ground_state": ["The learned potential PET-MAD, first guess at the structure, which DFT may not use (14 atoms): 14 s on 4 vCPUs (AMD EPYC).", "r²SCAN+U single point (14 atoms, 4×4×4 k-mesh, spin-polarised): 39 s on 4 vCPUs (AMD EPYC).", "r²SCAN+U search for the lowest filling of the orbitals, 3 runs (spin-polarised, light settings): from 27 s (28 atoms, 9 k-points) to 4.3 min (14 atoms, 16 k-points) on 4 vCPUs (AMD EPYC), summing to 5.4 min.", "r²SCAN+U single point, 8 runs: from 15 s (14 atoms, 5×5×5 k-mesh, light settings) to 38 s (14 atoms, 4×4×4 k-mesh, spin-polarised) on 4 vCPUs (AMD EPYC), summing to 3.3 min.", "r²SCAN+U single point, 23 runs (spin-polarised): from 12 s (14 atoms, 5×5×5 k-mesh, light settings) to 45 s (28 atoms, 60 k-points, light settings) on 16 vCPUs (AMD EPYC), summing to 8.2 min.", "r²SCAN+U relaxation, 6 runs: from 26 s (14 atoms, 5×5×5 k-mesh, 8 steps) to 77 s (14 atoms, 6×6×6 k-mesh, spin-polarised, 8 steps) on 16 vCPUs (AMD EPYC), summing to 5.0 min.", "r²SCAN+U single point with band energies, 2 runs (28 atoms, 108 k-points, spin-polarised): 37 s (bands at 10 k-points) and 93 s (bands at 109 k-points) on 16 vCPUs (AMD EPYC).", "Together these used 4.7 vCPU-hours."]}}